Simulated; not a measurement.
{"formula": "CeVO3", "space_group": "P2_1/c", "property": "refractive index and optical absorption", "method": {"name": "r²SCAN+U by independent particles, moved to HSE06's gap, without excitons, local fields, phonons or spin–orbit coupling", "program": "dft", "known_error": "We have no test on magnets, and in our tests on 54 other crystals with direct gaps over 1.2 eV, it missed the refractive index measured below the gap by 3% on average."}, "notes": ["Spin–orbit coupling, which is left out, splits a partly filled f shell, and may change the gap and this spectrum markedly.", "The onsets share the error of HSE06's gap. In our tests on 44 magnetic insulators of 3d metals, HSE06 missed the measured gap, mostly an edge of absorption, by 0.7 eV on average, and was usually too wide.", "The remaining notes are on the crystal's structure and ground state.", "In our tests on oxides, the gap in r²SCAN with a U missed measured ones by 0.5 eV on average, and was about as often too wide as too narrow.", "r²SCAN+U can choose the wrong magnetic order, or give one to a crystal that really has none.", "With a U, an order of the d orbitals can distort a crystal far more than it really does."], "caution": "Some of these results are doubtful; see the notes after them.", "values": {"refractive_index_at_long_wavelengths": 2.23, "electronic_permittivity": 4.96, "refractive_index_at_589_nm": 2.32, "refractive_index_at_589_nm_by_polarisation": {"at 4° from c": 2.22, "at 3° from b": 2.24, "along a": 2.5}, "birefringence_at_long_wavelengths": 0.186, "birefringence_at_589_nm": 0.28, "abbe_number": null, "onset_of_direct_absorption_at_1_per_μm_eV": 2.75, "onset_above_band_gap_eV": 0.07, "onset_of_direct_absorption_at_10_per_μm_eV": 3.45, "direct_absorption_at_589_nm_per_μm": 0, "efficiency_of_an_ideal_solar_cell_0.5_μm_thick_by_direct_absorption_percent": 5.2}, "structure": {"cell": {"a": 7.709, "b": 5.515, "c": 5.655, "beta": 90.19}, "sites": [["Ce", "4e", 0.2501, 0.0102, 0.459], ["V", "2a", 0, 0, 0], ["V", "2b", 0.5, 0, 0], ["O", "4e", 0.0419, 0.2108, 0.7023], ["O", "4e", 0.25, 0.5784, 0.5181], ["O", "4e", 0.4574, 0.2016, 0.7134]], "relaxed_in": "r²SCAN+U (U = 1 eV on Ce and 1 eV on V)", "starting_structure": "a measured one from the Crystallography Open Database"}, "ground_state": {"method": "r²SCAN+U", "program": "dft", "energy_above_hull_meV_per_atom": 0, "magnetic_order": "ferrimagnetic", "kind_of_order_is_decided_in_this_method": false}, "notes_on_the_results": {"notes": ["Every transition is moved up by 1.91 eV, which makes the least direct gap 2.71 eV, as in HSE06. The band gap in HSE06 is 2.68 eV, and without phonons nothing is absorbed between the two.", "The transition across r²SCAN+U's least direct gap, at Γ, is forbidden or nearly so: its Kane energy 2|p|²/m is under 0.01 eV. No transition at that point up to 3.0 eV higher has a mean Kane energy of 1 eV.", "The polarisations' onsets lie close together: their spread, from where one reaches 1 per μm to where all do, is 0.03 eV.", "Up to 10 eV, the mean ε₂, smoothed, has peaks of 0.48 at 2.9 eV, 5.7 at 3.6 eV, 2.1 at 4.6 eV and 2.4 at 6.3 eV.", "The mean index rises by 0.1044 from 656 to 486 nm, for an Abbe number of 12.7, which doesn't count, since the crystal absorbs at or near those wavelengths.", "Sunlight (AM1.5G) offers 4.2 mA/cm² above the band gap of 2.68 eV, of which a film 500 nm thick on a mirror, with no reflection at its front, absorbs 2.4. With only the radiative loss of a perfect absorber with that gap, a film's efficiency would be 5.2%. That is as uncertain as the absorption near the edge.", "The shift exceeds the gap that it corrects, so the strength of the absorption near the edge is uncertain. Where that absorption is strong, the index is uncertain too, even at long wavelengths. In a magnet one shift for all transitions is crude, and those within an ion's own shell, which colour many such crystals, are missing. r²SCAN+U misplaces the f levels of Ce, so the transitions from or to them are unreliable.", "The remaining notes are on the crystal's structure and ground state.", "The crystal's structure is within 0.1 Å of space group Pnma.", "The crystal's relaxation began in space group Pnma with 20 atoms in the primitive cell, and didn't keep that symmetry.", "One compound that might be among its lowest competing phases, Ce₁₆O₂₇ (from the Materials Project, space group P1, with 86 atoms in its primitive cell), went uncalculated, so the energy above the hull may be too low.", "Learned potentials relaxed some other structures of this formula and put them higher, and DFT didn't calculate them, so one may still be lower.", "The magnetic order is undecided, since the lowest states are too close to rank with confidence.", "The gap depends on the order: in r²SCAN+U and on the same k-points, another state, with opposed spins and no net moment, has a gap that is 0.10 eV wider."]}, "run_times": {"this_property": ["HSE06 single point with band energies (20 atoms, 36 k-points, bands at 7 k-points, spin-polarised): 35 min on 16 vCPUs (AMD EPYC).", "r²SCAN+U single point with independent-particle optics, 2 runs (20 atoms, 160 k-points, spin-polarised): 3.0 min (1 k-point for the optics, 94 empty bands) and 41 min (123 empty bands) on 16 vCPUs (AMD EPYC).", "Together these used 21 vCPU-hours."]}}